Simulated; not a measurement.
{"formula": "CaAlO(BO3)", "space_group": "Ccc2", "property": "large polarons", "method": {"name": "r²SCAN, by Fröhlich's model and Feynman's solution of it, from the band masses, the Born charges and the vibrations at Γ", "program": "dft", "known_error": "In our tests on six simple semiconductors and halides, the electrons' coupling lay within 20% of the value that follows from measurements in five (listed by Devreese, arXiv:cond-mat/0004497) and was half of it in CuCl (whose measured phonon we took from memory), and holes, edges of d or f bands and compounds of Pb, Bi or Po weren't tested."}, "notes": ["Masses are in electron masses, at the polar phonons' energy from each band edge, and α is the Fröhlich coupling. The model leaves out short-range forces, which can trap a carrier whatever its α.", "The remaining notes are on the crystal's structure and ground state.", "The gap in r²SCAN is typically 20 to 30% too narrow, by our tests."], "values": {"electron_frohlich_coupling": 2.65, "electron_polaron_binding_meV": 178, "electron_polaron_mass_m_e": 0.93, "hole_frohlich_coupling": 13.7, "hole_polaron_binding_meV": null, "hole_polaron_mass_m_e": null, "mean_longitudinal_polar_phonon_meV": 65}, "structure": {"cell": {"a": 8.259, "b": 15.232, "c": 5.751}, "sites": [["Ca", "8d", 0.1426, 0.093, 0], ["Al", "8d", 0.0136, 0.294, 0.2713], ["B", "8d", 0.2368, 0.39, 0.5342], ["O", "8d", 0.0316, 0.2332, 0.018], ["O", "8d", 0.131, 0.0579, 0.5632], ["O", "8d", 0.1511, 0.3671, 0.7316], ["O", "8d", 0.1881, 0.3611, 0.3169]], "relaxed_in": "r²SCAN", "starting_structure": "a measured one from the Crystallography Open Database"}, "ground_state": {"method": "r²SCAN", "program": "dft", "energy_above_hull_meV_per_atom": 10, "magnetic_order": "none"}, "notes_on_the_results": {"notes": ["ε∞ is 2.55 and ε₀ is 6.50, and 1/ε∞ − 1/ε₀, as a mean over directions, is 0.236. The longitudinal polar modes that screen most lie between 25 and 170 meV. One mean stands for them only roughly.", "Electrons, at Γ: the conductivity mass is 0.54, and α uses ⟨√m⟩² = 0.53. Summed over the polar modes, α is 2.65, and with a mean phonon of 65 meV the length √(ħ/2mω) is 10.5 Å. The polaron is bound by 178 meV, and its mass is 0.93.", "Holes, at Γ: the conductivity mass is 14, and α uses ⟨√m⟩² = 15. Summed over the polar modes, α is 13.68, and with a mean phonon of 66 meV the length √(ħ/2mω) is 1.9 Å. The polaron is bound by 1500 meV, and its mass is 12000. With the band's anisotropy, the coupling adds to the polaron's mass, to first order, as α = 19.80 would in a round band. By direction and band, the masses run from about 2.6 to 67 or more, so one mass stands for them only roughly. The polaron's binding and mass count as no value, since so strongly coupled a carrier may well trap itself and hop, which a large polaron's model doesn't describe. Many carriers would lie further from the edge than the band was followed, so the conductivity mass and the polaron's mass are rough.", "Each band within 0.12 eV of an edge is calculated out to 0.4 Å⁻¹ from it, and interpolated smoothly between the calculated directions. The conductivity mass is from the carriers' mean squared speed in those bands, by Boltzmann's weights. Their kT is set to two fifths of the phonons' energy, so that a parabolic band's current would be carried at that energy.", "For the coupling and the range of masses, a band is taken as a parabola in each direction, which understates α and the polaron's mass where it flattens further out. Where it doesn't reach the phonons' energy, the parabola is fitted where it comes nearest to that, and is rough. In the coupling, a split-off band counts by its Boltzmann factor at 300 K, or is left out if it's over 0.04 eV away and flat in some direction. A polaron's mass is the conductivity mass times the factor that Feynman's whole solution gives for the ellipsoid that best fits its band."]}, "run_times": {"this_property": ["r²SCAN DFPT Γ-point phonons, permittivity and Born charges with their ground state (28 atoms, 24 k-points, further k-points of its own for the field's response): 74 s on 16 vCPUs (AMD EPYC).", "r²SCAN single point with band energies (28 atoms, 24 k-points, bands at 56 k-points): 17 s on 16 vCPUs (AMD EPYC).", "Together these used 24 vCPU-minutes."]}}